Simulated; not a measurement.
{"formula": "Hf3VIr12", "space_group": "P4/mmm", "property": "Mössbauer parameters", "of": {"nucleus": "193Ir"}, "method": {"name": "r²SCAN", "program": "dft", "known_error": "These runs use's own PAW data, which differ from the ground state's."}, "notes": ["Spin–orbit coupling is left out, which can move the gradients at and beside Hf and Ir. In our tests it moved some heavy elements' by next to nothing, and Bi's in Bi₂Se₃ by over half."], "caution": "Some of these results are doubtful; see the notes after them.", "structure": {"cell": {"a": 3.908, "c": 15.658}, "sites": [["Hf", "1a", 0, 0, 0], ["Hf", "2g", 0, 0, 0.2525], ["V", "1b", 0, 0, 0.5], ["Ir", "1c", 0.5, 0.5, 0], ["Ir", "1d", 0.5, 0.5, 0.5], ["Ir", "2h", 0.5, 0.5, 0.2542], ["Ir", "4i", 0, 0.5, 0.1273], ["Ir", "4i", 0, 0.5, 0.3833]], "relaxed_in": "r²SCAN", "starting_structure": "a guess, made by putting other elements into another crystal's structure, and relaxing or resizing it with learned potentials"}, "values": {"sites": {"Ir1": {"isomer_shift_mm_per_s": 0.57, "quadrupole_splitting_mm_per_s": -0.75, "Vzz_1e21_V_per_m2": -4.84, "asymmetry": 0, "Vzz_axis": "along c"}, "Ir2": {"isomer_shift_mm_per_s": 0.69, "quadrupole_splitting_mm_per_s": -0.33, "Vzz_1e21_V_per_m2": -2.15, "asymmetry": 0, "Vzz_axis": "along c"}, "Ir3": {"isomer_shift_mm_per_s": 0.57, "quadrupole_splitting_mm_per_s": -0.75, "Vzz_1e21_V_per_m2": -4.83, "asymmetry": 0, "Vzz_axis": "along c"}, "Ir4": {"isomer_shift_mm_per_s": 0.59, "quadrupole_splitting_mm_per_s": -0.51, "Vzz_1e21_V_per_m2": -3.23, "asymmetry": 0.33, "Vzz_axis": "at right angles to c"}, "Ir5": {"isomer_shift_mm_per_s": 0.58, "quadrupole_splitting_mm_per_s": -0.57, "Vzz_1e21_V_per_m2": -3.63, "asymmetry": 0.26, "Vzz_axis": "at right angles to c"}}, "mean_isomer_shift_mm_per_s": 0.59}, "ground_state": {"method": "r²SCAN", "program": "dft", "energy_above_hull_meV_per_atom": 1, "magnetic_order": "none"}, "notes_on_the_results": {"notes": ["The parameters are for atoms at rest. Velocities are for the γ ray of 73 keV. The splitting has the sign of eQVzz, for the ground level's tabulated quadrupole moment Q of +751 mb (Stone, IAEA, INDC(NDS)-0833, 2021). A site's number counts its element's sites in the structure's order.", "At Ir1, a coarser mesh of k-points changes the quadrupole splitting by 0.12 mm/s.", "At Ir2, a coarser mesh of k-points changes the quadrupole splitting by 0.06 mm/s.", "At Ir3, a coarser mesh of k-points changes the quadrupole splitting by 0.10 mm/s.", "At Ir4, a coarser mesh of k-points changes the quadrupole splitting by 0.12 mm/s.", "At Ir5, a coarser mesh of k-points changes the quadrupole splitting by 0.08 mm/s.", "By Löwdin's projections in the DFT code, Ir1's d orbitals hold 7.92 electrons, and dxy + dx²−y² − (dxz + dyz)/2 − dz² is +0.08, with z along the axis of Vzz; Ir3's d orbitals hold 7.93 electrons, and dxy + dx²−y² − (dxz + dyz)/2 − dz² is +0.09, with z along the axis of Vzz; Ir5's d orbitals hold 7.90 electrons, and dxy + dx²−y² − (dxz + dyz)/2 − dz² is +0.07, with z along the axis of Vzz. These counts move charge from anions to cations, so they compare only between sites with like neighbours, and to about 0.03 electron. A positive imbalance makes Vzz more positive, but uneven p orbitals, which aren't counted, often outweigh it.", "The isomer shift is against Ir metal, from the density at the nucleus by a straight line that is fitted to the measured shifts of 7 sites. So few sites make the known error itself unsure, and five of them are complex ions, which we calculated in salts of our own choice."]}, "run_times": {"this_property": ["r²SCAN single point with electric field gradients (16 atoms, 768 k-points): 3.0 min on 4 vCPUs (Intel Xeon).", "r²SCAN single point with electric field gradients on a coarser k-mesh as a check (16 atoms, 392 k-points): 53 s on 4 vCPUs (Intel Xeon).", "r²SCAN single point (16 atoms, 864 k-points): 22 s on 16 vCPUs (AMD EPYC).", "Together these used 21 vCPU-minutes."]}}